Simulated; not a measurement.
{"fragment": "N2H4", "formula": "H4N2", "covered_by": "Br*, 7 in the cell, or 6.3 a nm²", "face": "Mo(321)", "about": "Part of a network of reactions for the thermal atomic layer deposition of Mo on itself. The slab was cut from the crystal at rev-vdW-DF2's lattice (a = 3.149 Å), and is 8.2 Å thick, with its lowest 45% of atoms held. It has narrow (110) terraces, between close-packed steps. In rev-vdW-DF2's tests of this slab with Cl, CO and an adatom, a finer k-mesh than the energies' moved an energy of adsorption by up to 0.02 eV (0.9%), a wider cell (where the site was the same) by 0.010 eV (0.5%), and more held layers by 0.007 eV (0.4%), where the percentages are of those energies' mean size.", "method": "Plane-wave PAW DFT in our DFT code. rev-vdW-DF2 made the structures and vibrations, from starts that learned potentials proposed, and r²SCAN+rVV10, optB88-vdW and RPBE are single points on those structures. optB88-vdW is close kin to rev-vdW-DF2, so their agreement shows little. RPBE has no dispersion, so it binds large fragments too weakly, to the slab and to each other. A star marks what is adsorbed. Energies are electronic, with no zero-point energy unless they say so. PET-MAD ran with D3 dispersion. The slab is Mo66, with its lowest 30 atoms held, in a cell of 1.11 nm² by 25 Å, with a dipole correction. Its k-mesh is 2×2 shifted for structures and 3×3 for energies, which are extrapolated from a Gaussian smearing of 0.2 eV. Each energy had a search for lower electronic states. rev-vdW-DF2's also tested for a magnet, and the other methods have spin only where it found one. In a bond or a structure the slab's atoms are marked (s) and the layer's (l), and z is from the slab's highest atom under the layer alone. Atoms count as bonded within 1.22 times the sum of their covalent radii plus 0.1 Å, and hollows of different stacking aren't told apart. Wavenumbers are with the slab held still, so by the reduced mass the stretch of a bond to one of its atoms is too low, by up to about half where that atom is much the lighter. The layer is held still too, so the stretch of a heavy atom's bond to one of its light atoms can be several times too low. The layer's copies are spectators, and whatever the equation names is added to them. Every structure has that same count, which stay whole on the slab but are arranged anew, and its energy is taken against the layer alone, as its own search arranged it, which needn't be the lowest way. What is added can squeeze the spectators into the rest of a small cell, which can cost more than on a wide face at this coverage. Only a metal atom that is added, bare or in a complex, may bond to spectators, and not if one of its ligands is their like. Any other bond to one counts as another species, and so as another step. Whether such a layer would form, or last at a process's temperature, isn't tested here.", "the_layer_alone_in_rev-vdW-DF2": {"copies_by_their_bonds": {"Br to 3 Mo": 4, "Br to 2 Mo": 3}}, "known_errors": ["Against 9 binding energies of H, O and small molecules on Ru, Rh and Ir, derived from measurements, the mean absolute error was 0.33 eV (29% of the mean size) in rev-vdW-DF2, 0.49 (43%) in r²SCAN+rVV10, 0.33 (29%) in optB88-vdW and 0.29 (25%) in RPBE. In rev-vdW-DF2, all of them were too strong. RPBE's error is mostly that of NH₃ and two alkanes, which it binds too weakly or not at all. In rev-vdW-DF2, 7 differences between them of over 0.2 eV (0.61 on average) were 25% off, and 100% had the right sign. So rev-vdW-DF2 missed our pass mark (0.2 eV and 25%, with differences under 50% off and 85% right in sign). Trends between faces are barely tested. No measured case had a halogen, a precursor or a large ligand, or was on Mo or a compound.", "That check is of clean faces. Among spectators only two values were checked, water's binding among O on Ru and CO's barrier to burning among O on Rh (with 0.44 of a layer, against the measured 0.5), and the mean absolute error was 0.18 eV (20% of the mean size) in rev-vdW-DF2, 0.33 (37%) in r²SCAN+rVV10, 0.18 (21%) in optB88-vdW and 0.27 (30%) in RPBE. These are too few for a pass.", "A lower arrangement may exist. A fragment that is no step's reactant has seldom had such a start.", "Of 161 random states and tops on covered faces, a search twice as long from another seed found one lower by over 0.1 eV for 29 (18%), by 1.12 eV at most, and only a higher one for 25. It found one for 1 of the 2 that had none.", "In 14 random cases with no spin in the narrower cells, VASP's r²SCAN+rVV10 gave the saddles' heights over their two ends within 0.008 eV of this program's on average (1.0% of their mean size), and 0.04 eV at worst."], "search": "The learned potential PET-MAD relaxed 68 starts, and then 32 changes to the lowest. Another learned potential relaxed the lowest again. DFT relaxed 5 of the proposed structures.", "reaction": "N2H4(g) → N2H4*", "its_energy_eV": {"covered": {"rev-vdW-DF2": -1.52, "r²SCAN+rVV10": -1.69, "optB88-vdW": -1.54, "RPBE": -0.48, "range": "1.21 eV, 93% of their mean size (0.17 eV without RPBE)", "signs": "agree"}, "clean": {"rev-vdW-DF2": -1.87, "r²SCAN+rVV10": -2.05, "optB88-vdW": -1.85, "RPBE": -1.14}}, "rise_from_the_clean_face_eV": {"rev-vdW-DF2": 0.35, "r²SCAN+rVV10": 0.36, "optB88-vdW": 0.31, "RPBE": 0.66, "range": "0.35 eV, 83% of their mean size (0.05 eV without RPBE)", "signs": "agree"}, "in_rev-vdW-DF2": {"bonded": "N to 1 Mo (×2)", "bonded_on_the_clean_face": "N to 1 Mo (×2)", "bonds_to_the_slab_Å": {"N1–Mo(s)": [2.29], "N4–Mo(s)": [2.27]}, "own_bonds_Å": {"N1–H2": 1.03, "N1–H3": 1.03, "N1–N4": 1.47, "N4–H5": 1.03, "N4–H6": 1.03}, "bader_charge_e": 0.09, "bader_charges_e": {"N1": -0.74, "H2": 0.39, "H3": 0.4, "N4": -0.75, "H5": 0.4, "H6": 0.39}, "work_function_eV": {"the_layer_alone": 4.72, "with_it": 4.39}, "wavenumbers_cm-1": "156 169 229 332 400 473 536 902 1112 1124 1141 1353 1514 1544 3201 3232 3293 3339", "to_the_nearest_spectators_Å": ["H5–Br(l) 2.40", "H6–Br(l) 2.59", "H5–Br(l) 3.34"], "structure_Å": "N1 0.00 0.00 1.30; H2 0.61 0.32 2.07; H3 -0.35 -0.94 1.54; N4 -1.16 0.90 1.24; H5 -1.05 1.62 1.97; H6 -2.01 0.34 1.43; Mo(s) 0.89 0.02 -0.81; Mo(s) -1.09 1.85 -0.82; Br(l) 0.67 3.26 2.33; Br(l) -2.64 -2.06 2.14; Br(l) -3.05 4.29 1.75"}, "run_times": ["a search for a fragment's layers with the learned potential PET-MAD (80 atoms): 1,200 s on 16 vCPUs (AMD EPYC).", "anneals by molecular dynamics, and relaxations with a learned potential, and not DFT (73 atoms): 96 s on one shared H100.", "relaxations with a learned potential, and not DFT, 2 runs (73 to 79 atoms): 1 s each on one shared H100.", "rev-vdW-DF2 relaxation of a slab in our DFT code, 9 runs (73 to 79 atoms): 66 to 418 s each on 16 vCPUs (AMD EPYC, Intel Xeon).", "rev-vdW-DF2 single point on a slab in our DFT code, with a search for lower electronic states, 3 runs (73 to 79 atoms): 28 to 418 s each on 16 vCPUs (AMD EPYC).", "a search for a fragment's poses with the learned potential PET-MAD (72 atoms): 180 s on 16 vCPUs (AMD EPYC).", "a search for a fragment's poses among spectators with the learned potential PET-MAD (79 atoms): 280 s on 16 vCPUs (Intel Xeon).", "r²SCAN+rVV10 single point on a slab in our DFT code, with a search for lower electronic states, 2 runs (73 to 79 atoms): 178 to 223 s each on 16 vCPUs (AMD EPYC).", "optB88-vdW single point on a slab in our DFT code, with a search for lower electronic states, 2 runs (73 to 79 atoms): 58 to 76 s each on 16 vCPUs (AMD EPYC).", "RPBE single point on a slab in our DFT code, with a search for lower electronic states, 2 runs (73 to 79 atoms): 42 to 48 s each on 16 vCPUs (AMD EPYC).", "rev-vdW-DF2 force constants of an adsorbate by finite differences in our DFT code (79 atoms): 1,817 s on 16 vCPUs (Intel Xeon)."]}